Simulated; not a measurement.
{"material": "amorphous As₅Te₇₈S₁₁Se₆", "nominal_atomic_percent": {"As": 5.0, "S": 11.0, "Se": 6.0, "Te": 78.0}, "how_its_cells_were_made": "A learned potential (a NEP) cooled 6 melts of about 100 atoms (starting temperature 1200 K) at 0.7 K/ps, under 0.3 GPa, and another, PET-MAD, annealed them. VASP, in r²SCAN+rVV10 without spin, then relaxed each glass's atoms and volume at 0 K. The melts were cooled under a load, which was chosen to bring six trial glasses near their measured densities. So fast a quench leaves more disorder than a real glass has, and the composition may really crystallise or unmix.", "cell": "Number 5 of 6. One cell's values scatter about the glass's.", "atoms_in_the_cell": {"As": 4, "S": 11, "Se": 6, "Te": 77}, "structure": {"method": "A learned potential's quench, last relaxed in r²SCAN+rVV10 by our DFT code.", "cubic_cell_side_angstrom": 14.959, "positions_angstrom": {"As": [[8.47, 12.73, 1.21], [10.83, 11.17, 3.35], [5.77, 5.18, 1.44], [3.42, 5.61, 8.81]], "S": [[6.35, 6.84, 14.89], [4.92, 14.42, 11.04], [11.42, 9.09, 2.99], [3.55, 7.47, 9.99], [8.51, 10.94, 3.71], [0.05, 5.11, 11.91], [3.6, 13.86, 5.91], [7.21, 7.78, 3.65], [3.8, 10.77, 10.64], [10.51, 11.75, 1.14], [7.69, 4.0, 0.91]], "Se": [[9.52, 2.7, 10.52], [2.19, 9.3, 1.79], [4.22, 3.78, 0.32], [7.14, 11.11, 0.04], [1.09, 5.47, 8.37], [1.7, 3.97, 5.19]], "Te": [[13.85, 8.71, 4.57], [8.31, 13.23, 5.85], [6.2, 7.62, 9.35], [3.27, 12.1, 1.88], [9.73, 14.73, 3.98], [4.88, 8.61, 3.23], [6.1, 12.75, 13.24], [13.26, 12.39, 10.5], [3.14, 0.68, 12.23], [1.12, 2.82, 8.85], [13.67, 5.02, 5.04], [14.94, 12.94, 14.51], [14.7, 9.81, 2.11], [7.23, 1.2, 10.61], [6.5, 5.32, 11.11], [12.38, 9.69, 13.97], [0.56, 5.22, 1.89], [10.07, 7.95, 0.34], [13.02, 2.12, 4.62], [8.67, 11.34, 9.12], [10.66, 11.05, 7.01], [13.9, 6.76, 0.26], [9.09, 14.58, 14.29], [11.09, 13.38, 12.24], [5.09, 11.09, 4.37], [0.64, 14.0, 11.36], [7.38, 1.88, 1.98], [13.14, 2.7, 7.37], [14.58, 10.55, 12.37], [12.27, 8.93, 8.11], [2.82, 2.06, 3.64], [13.69, 1.49, 12.32], [4.45, 6.91, 6.53], [1.6, 8.46, 13.68], [11.59, 0.05, 0.63], [11.41, 2.77, 1.03], [14.85, 9.94, 8.26], [0.81, 14.67, 8.61], [0.08, 0.23, 1.26], [8.57, 9.19, 5.41], [12.17, 3.7, 13.36], [1.17, 8.42, 6.17], [8.72, 2.15, 6.11], [9.39, 4.68, 4.02], [5.49, 0.58, 0.3], [6.3, 2.66, 12.79], [12.28, 14.24, 5.02], [7.08, 3.77, 7.78], [8.92, 0.01, 7.97], [12.26, 7.76, 11.8], [0.65, 2.11, 14.18], [9.15, 7.71, 8.9], [2.74, 6.14, 4.32], [1.37, 14.56, 5.28], [3.36, 3.05, 10.67], [4.49, 2.59, 7.35], [4.27, 14.53, 8.28], [7.0, 5.79, 5.47], [11.6, 5.98, 1.65], [9.41, 3.0, 13.07], [0.49, 7.41, 11.32], [2.56, 5.76, 14.77], [5.37, 2.34, 4.69], [2.81, 12.59, 14.16], [4.96, 6.78, 12.92], [4.59, 14.5, 2.76], [10.14, 5.18, 8.36], [11.12, 6.07, 5.67], [9.69, 6.99, 12.75], [13.91, 12.58, 3.01], [3.56, 11.63, 8.39], [5.93, 10.46, 6.97], [13.0, 5.13, 10.49], [6.15, 10.69, 11.27], [14.86, 12.09, 5.59], [9.95, 10.96, 11.54], [12.96, 0.16, 8.54]]}}, "density": {"method": "The volume that VASP's r²SCAN+rVV10 gave after the learned potential's quench.", "known_error": "It was about 4% under the measured density in 32 chalcogenide glasses and films.", "g_per_cm3": 5.43}, "thermal_conductivity": {"method": "Calculated by the harmonic theory of Allen and Feldman, in r²SCAN+rVV10 without spin, by our plane-wave PAW DFT code. That relaxed the cell's atoms again at its volume, to 0.003 eV/Å, and found its force constants by perturbation theory, at 300 eV and Γ. They were interpolated to 4×4×4 wavevectors. The long-ranged forces of the Born charges are left out in this cell, where the filled and empty levels at that k-point, which may be a defect's, lie within 0.5 eV, and the levels there are smeared by 0.05 eV. A mode's diffusivity sums its couplings to the others by the heat flux, and we gave that sum's delta function a Gaussian's standard deviation of 0.28 meV, which is four spacings of the lower half of the modes. The modes have Bose–Einstein statistics, and the structure is frozen at every temperature. Anharmonicity, the long free paths of sound waves, any electrons' heat and a film's interfaces are left out.", "known_error": "It usually reads low, and it failed its check on changes. For about 35 chalcogenide glasses and films at room temperature, it gave a median of about 0.75 of the measured value, and 0.6 to 1.15 for eight in ten. Most bulk selenides read about 0.7, as did Ge₂Sb₂Te₅, the best-measured film, while one laboratory's films and two Te-rich glasses mostly read high. It followed the changes among bulk Ge–Ga–Se glasses, but among like tellurides it did worse than assuming none. Other temperatures are unchecked, and many such glasses soften or crystallise below 600 K.", "at_300_k_w_per_m_k": 0.147, "along_x_y_and_z_at_300_k_w_per_m_k": [0.151, 0.153, 0.138], "by_temperature_w_per_m_k": {"100 K": 0.138, "150 K": 0.144, "200 K": 0.146, "250 K": 0.147, "300 K": 0.147, "400 K": 0.148, "500 K": 0.148, "600 K": 0.148}}, "run_times": ["r²SCAN+rVV10 relaxation, perturbation theory and Allen–Feldman sums in our DFT code (98 atoms): 1,258 s on 16 vCPUs (AMD EPYC)."]}